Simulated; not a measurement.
{"formula": "Ca3Pd4P4", "space_group": "Immm", "property": "orbital make-up of the electronic states", "method": {"name": "r²SCAN, with Löwdin's projections of the states", "program": "our DFT code", "known_error": "In our tests on 61 crystals, our DFT code and VASP agreed within 0.05 eV on a centre and 1 point on a share nine times in ten, but another choice of orbitals often changes a share by 10 to 60% of itself, and typically moves a centre by 0.1 eV, or by 0.3 for an early metal's d and 0.7 for a metal's p."}, "notes": ["Our DFT code projects the states on free atoms' orbitals, made orthogonal by Löwdin's method, and our own script averages over energy, so counts and shares are approximate.", "A shell's centre is the mean energy of the middle 80% of its filled states, over all its element's atoms, and its marks are the means around their 10% and 90% points. Its count includes its share of the bonds, so a formally empty shell has one too.", "Energies are from the Fermi level, and states are counted down to −12 eV, or −17 for P 3p. A shell may have gaps between its marks, so its centre is a mean and needn't be a level. Weight in a distant band can pull a mark far out, and the centre too.", "Densities of states are of both spins, and are converged to about 5%, except beside narrow peaks and in dips. Those at the Fermi level are averaged over about 0.1 eV, so beside a steep edge they take in its tail.", "The rest of the states lies in shells that aren't named, such as most elements' outer s, or in no orbital, as between the atoms. Most metals' empty p shells aren't projected on, so their neighbours' counts and shares take in part of that weight.", "The empty d shell of Ca is projected on for the shares, and not for the counts.", "The d shell of Ca is wide enough to take in part of the neighbours' states, so its weight at the Fermi level can be too high."], "structure": {"cell": {"a": 4.08, "b": 4.094, "c": 24.069}, "sites": [["Ca", "2a", 0, 0, 0], ["Ca", "4j", 0.5, 0, 0.3539], ["Pd", "4i", 0, 0, 0.2492], ["Pd", "4j", 0.5, 0, 0.095], ["P", "4i", 0, 0, 0.453], ["P", "4j", 0.5, 0, 0.192]], "relaxed_in": "r²SCAN", "starting_structure": "a calculated one from the Alexandria database"}, "values": {"filled_shells": {"Pd 4d": {"electrons_per_atom": 9.3, "centre_eV": -3.66, "lower_mark_eV": -5.6, "upper_mark_eV": -1.7}, "P 3p": {"electrons_per_atom": 4.1, "centre_eV": -3.81, "lower_mark_eV": -6.1, "upper_mark_eV": -0.6}}, "states_at_the_fermi_level_per_eV_per_atom": 0.46, "mean_states_per_eV_per_atom_in_ranges_from_the_fermi_level": {"−1.5 to 0 eV": 0.46, "−0.3 to 0 eV": 0.55, "0 to 0.3 eV": 0.43, "0 to 1.5 eV": 0.29}, "shares_at_the_fermi_level_percent": {"P 3p": 41, "Pd 4d": 33, "Ca 3d": 15, "the rest": 11}, "states_at_the_fermi_level_per_eV_per_atom_of_its_element": {"Ca 3d": 0.25, "Pd 4d": 0.42, "P 3p": 0.51}}, "ground_state": {"method": "r²SCAN", "program": "our DFT code", "energy_above_hull_meV_per_atom": 29, "magnetic_order": "none"}, "notes_on_the_results": {"notes": ["Within 1.5 eV of the Fermi level the density of states, per eV and atom and averaged over about 0.1 eV, is highest (0.65) at −0.35 eV. It stays above half of that from −0.93 to +0.42 eV. Within 1.5 eV of the Fermi level it is lowest (0.21) at +1.45 eV.", "The remaining notes are on the crystal's structure and ground state.", "The crystal lies 29 meV per atom above another structure of this formula, one from OQMD in space group Pmmm."]}, "run_times": {"this_property": ["Our DFT code, r²SCAN single point with density of states, 2 runs (11 atoms, 9×9×9 k-mesh, 16×16×16 k-mesh for the density of states): 65 to 86 s each on 16 vCPUs (Intel Xeon).", "Of these, the runs added for the analysis of the shells (methods run: r²SCAN) used 17 vCPU-minutes.", "Of these, the runs added for the analysis of the Fermi level (methods run: r²SCAN) used 23 vCPU-minutes.", "A calculation may also rest on runs that weren't added for it."]}}